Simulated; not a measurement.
{"material": "amorphous SiO₂/largely crystalline HfO₂ with an oxide layer of 50% Dy and 50% Zr, at 3.6×10¹⁴ cations/cm²", "family": "thinner and thicker dipole layers between amorphous silica and largely crystalline hafnia", "design": {"dopant": "Dy", "codopant": "Zr", "share": 50, "cations": 4}, "added_cations_1e14_per_cm2": {"Dy": 1.81, "Zr": 1.81}, "method": "Learned potentials made this structure. NEP89 quenched the two films, and PET-MAD relaxed them, and then, with every mass set to 25 u, melted the middle of the stack at 5000 K, held it at 3200 K for 4.5 ps, cooled it to 1400 K in 9 ps and then to 100 K, and relaxed it. r²SCAN in our DFT code at 500 eV (PAW, Γ point, dipole correction) then relaxed it for up to 12 steps, towards 0.12 eV/Å. Atoms tagged 0 stayed where the potentials put them, and those tagged 2 moved as one body. The undoped stacks' and crystalline oxides' values were calculated beforehand in our DFT code, with the same PAW files. A threshold shift is the vacuum step of a blank, which is the same stack with a layer of HfO₂, less this stack's. The learned potential is poor for open 4f shells, so it melted Y in place of Dy, and only the DFT relaxation tells the two apart. There Dy is trivalent, with its 4f electrons held in the core, so their levels are left out of the gap. The blank's layer has as many cations as this one. What HSE06 adds to the blank is taken from a blank with eight. No cell was tested for whether bonds still join the silica to the hafnia.", "check_against_measurements": "At this dose the method failed its check. With La, Al and Y, mean shifts from the blank were 0.165 V off, where predicting no shift gives 0.166, though the three came out in the measured order. From the stack with no layer, which wasn't the check's zero, they were 0.05 V off. The measured values were interpolated or scaled from other doses, and the other elements and quantities are unchecked at this one. Measured with Dy alone, in other stacks: about −0.25 V from a 1 nm cap, of which an unknown share reached the interface (Van Elshocht et al., Journal of Vacuum Science and Technology B 27, 209, 2009). No measured shift was compared for Zr.", "limits": "There is no silicon channel, gate metal or fixed charge, and the layer was put at the interface by hand. The potentials have no explicit long-range electrostatics. PET-MAD's energies favour large dipoles more than r²SCAN's do, so it probably exaggerates differences between layers. The slab's free faces can set its gap. The melt's height is fixed by an assumed volume for each oxide, which the added thickness mostly repeats.", "note": "This is one small glass. Its step scatters from glass to glass by 0.6 to 1.2 V, depending on the layer, so only the mean of many is a prediction. A state's shares are as our DFT code divides it among the atoms, and another division would give other shares.", "caution": "Some of these results are doubtful; see the notes after them.", "zero_of_the_shifts": "The blank only adds HfO₂ to HfO₂, which should shift nothing, yet its vacuum step lies 0.21 ± 0.05 V from that of the stack with no layer, for an unknown cause. So the zero of these shifts is unsure by about that much, and those from the blank were mostly more negative than the measured ones. This layer's mean shift is negative from the blank and positive from the stack with no layer, so the calculation doesn't show which way it moves a threshold.", "threshold_shift_of_all_cells_V": {"mean": -0.064, "standard_error": 0.065, "cells": 128, "mean_from_the_stack_with_no_layer": 0.15}, "r2SCAN": {"vacuum_step_hafnia_less_silica_eV": -0.427, "slab_gap_eV": 3.871, "highest_filled_state_shares": {"O": 0.95, "Si": 0.0, "Hf": 0.02, "Zr": 0.02, "Dy": 0.01}, "lowest_empty_state_shares": {"O": 0.45, "Si": 0.02, "Hf": 0.2, "Zr": 0.31, "Dy": 0.01}, "threshold_shift_V": -1.425, "largest_force_left_eV_per_angstrom": 0.1, "dopants": {"Dy": {"effective_coordination_number": 5.45, "oxygen_bond_angstrom": 2.285, "share_of_its_oxygens_on_Si": 0.33, "share_of_its_oxygens_on_Hf": 0.83}, "Zr": {"effective_coordination_number": 4.9, "oxygen_bond_angstrom": 2.056, "share_of_its_oxygens_on_Si": 0.2, "share_of_its_oxygens_on_Hf": 0.8}}, "Si_O_Si_bridges": 43, "oxygens_on_one_Si": 9, "O_O_bonds": 0}, "structure_from_the_learned_potentials": {"cell_angstrom": [10.5, 10.5, 28.0], "elements": "O O O O Si O Si O O O O O Si O O Si Si Si O Si Si O O O Si O Si O O Si O O O Si O O O O O Si Si O O Si O O O O O Si Si O O O O O O Si Si O Si O O O Si Si O O Si O O Si O O Hf Hf O O O O O O O O O Hf Hf O Hf O Hf Hf Hf Hf O O Hf O Hf O O O O O O O O Hf Hf O Hf Hf Hf O O O Hf O O O O O O Hf O Hf O O O O O O Hf Hf O O O Hf O O O O Hf Hf O Zr Dy O O Zr O O Dy O O", "tags": "10110000110111101011100100001110110111110001000101110100000011100101001011211212112221121211122221221211121222221122222121121111121221211112221211111111111", "positions_angstrom": [[3.745, 8.39, 10.182], [8.443, 6.073, 7.866], [8.593, 5.722, 13.284], [4.989, 10.138, 11.795], [9.724, 2.888, 8.348], [2.887, 0.908, 8.052], [4.263, 3.494, 7.02], [10.034, 6.24, 5.857], [0.799, 9.275, 10.139], [10.283, 10.188, 12.528], [4.219, 4.968, 6.353], [8.764, 5.918, 10.646], [3.446, 1.824, 9.283], [4.907, 6.134, 10.563], [2.264, 6.226, 10.526], [7.697, 0.242, 5.878], [2.489, 2.51, 12.127], [8.454, 5.959, 6.233], [6.858, 1.691, 11.081], [1.758, 5.53, 11.903], [5.62, 6.647, 11.934], [3.634, 6.554, 8.215], [2.22, 6.694, 6.051], [0.081, 7.707, 12.143], [1.938, 1.7, 6.966], [7.77, 4.581, 5.643], [6.352, 8.117, 6.137], [4.83, 7.526, 5.993], [7.468, 3.998, 9.513], [5.876, 0.451, 10.662], [7.902, 0.524, 14.406], [3.028, 2.708, 6.264], [8.909, 8.787, 9.041], [8.614, 5.182, 9.213], [8.655, 2.882, 7.16], [9.096, 1.996, 9.59], [5.706, 5.408, 12.968], [1.319, 2.224, 13.196], [2.435, 2.021, 10.569], [7.959, 2.745, 10.507], [7.491, 9.409, 8.521], [9.236, 10.458, 5.434], [0.541, 7.594, 7.951], [0.744, 9.102, 11.764], [6.641, 9.567, 5.405], [3.904, 3.24, 8.612], [10.012, 4.357, 8.982], [6.739, 9.865, 9.866], [6.643, 8.289, 7.72], [3.618, 6.797, 9.799], [9.179, 5.009, 11.98], [6.813, 7.648, 11.846], [7.672, 0.173, 7.512], [2.338, 9.395, 12.183], [0.144, 10.117, 7.719], [0.609, 8.67, 5.55], [5.844, 3.1, 6.849], [0.024, 8.908, 8.799], [0.727, 7.261, 6.351], [7.322, 1.73, 5.325], [3.347, 7.102, 13.98], [2.758, 4.202, 12.119], [3.931, 2.187, 12.796], [1.306, 0.767, 5.794], [0.179, 10.134, 6.088], [3.82, 9.034, 11.668], [0.671, 2.4, 7.767], [8.598, 3.492, 11.802], [3.73, 6.478, 6.617], [7.495, 7.1, 5.591], [4.777, 1.078, 9.707], [7.357, 3.101, 6.232], [0.279, 3.911, 16.764], [6.706, 1.781, 17.054], [7.478, 7.138, 22.246], [1.276, 3.759, 18.607], [7.936, 3.882, 18.448], [8.625, 1.889, 22.674], [2.917, 3.759, 15.168], [8.952, 3.64, 20.861], [7.315, 6.299, 17.135], [10.318, 8.953, 19.058], [3.375, 5.385, 22.672], [0.978, 3.636, 20.669], [0.938, 8.888, 22.627], [5.596, 0.145, 18.118], [7.524, 2.239, 15.294], [8.627, 8.887, 22.675], [6.045, 3.51, 18.413], [6.226, 3.641, 20.662], [9.887, 0.29, 14.38], [9.064, 4.984, 17.347], [0.726, 7.247, 18.501], [7.478, 3.639, 22.248], [3.381, 8.892, 22.671], [6.185, 8.89, 22.616], [4.817, 8.891, 21.141], [0.361, 1.996, 18.865], [10.069, 8.889, 21.152], [3.38, 1.889, 22.67], [5.536, 4.424, 16.546], [3.697, 3.639, 20.854], [8.174, 4.277, 15.638], [4.318, 7.676, 12.651], [7.251, 8.835, 18.005], [3.701, 7.139, 20.861], [0.929, 0.78, 15.82], [4.817, 1.891, 21.141], [7.48, 0.137, 22.248], [0.936, 1.89, 22.629], [10.068, 1.89, 21.153], [2.23, 3.637, 22.251], [8.242, 8.113, 16.46], [2.113, 5.774, 18.004], [8.95, 7.142, 20.856], [6.18, 5.39, 22.618], [2.23, 7.139, 22.252], [6.227, 7.137, 20.66], [0.979, 7.142, 20.668], [5.096, 5.314, 18.973], [3.7, 0.141, 20.854], [2.988, 8.375, 14.825], [5.095, 1.894, 19.072], [2.235, 0.138, 22.253], [1.9, 8.534, 17.583], [5.955, 7.215, 18.524], [0.303, 4.887, 11.954], [3.5, 0.153, 17.753], [5.442, 9.772, 16.346], [0.933, 5.393, 22.62], [6.134, 3.307, 14.305], [8.623, 5.391, 22.671], [4.814, 5.388, 21.143], [3.623, 5.079, 16.87], [6.184, 1.892, 22.615], [7.237, 7.38, 14.854], [10.279, 5.311, 19.032], [4.333, 3.88, 13.735], [4.879, 8.854, 19.012], [8.953, 0.139, 20.862], [0.979, 0.138, 20.672], [6.228, 0.138, 20.662], [6.704, 5.438, 15.071], [10.064, 5.392, 21.147], [9.444, 8.978, 15.069], [3.691, 8.89, 16.66], [1.323, 0.086, 18.394], [4.496, 7.047, 17.118], [2.12, 6.389, 13.225], [1.052, 2.665, 15.276], [4.142, 5.932, 14.792], [9.796, 6.947, 17.042], [8.58, 7.908, 13.059], [3.034, 3.392, 17.817], [9.597, 2.316, 14.821]]}, "structure_after_r2SCAN": {"cell_angstrom": [10.5, 10.5, 28.0], "elements": "O O O O Si O Si O O O O O Si O O Si Si Si O Si Si O O O Si O Si O O Si O O O Si O O O O O Si Si O O Si O O O O O Si Si O O O O O O Si Si O Si O O O Si Si O O Si O O Si O O Hf Hf O O O O O O O O O Hf Hf O Hf O Hf Hf Hf Hf O O Hf O Hf O O O O O O O O Hf Hf O Hf Hf Hf O O O Hf O O O O O O Hf O Hf O O O O O O Hf Hf O O O Hf O O O O Hf Hf O Zr Dy O O Zr O O Dy O O", "tags": "10110000110111101011100100001110110111110001000101110100000011100101001011211212112221121211122221221211121222221122222121121111121221211112221211111111111", "positions_angstrom": [[3.902, 8.51, 10.065], [8.443, 6.073, 7.866], [8.804, 5.907, 13.206], [5.114, 10.232, 11.771], [9.724, 2.888, 8.348], [2.887, 0.908, 8.052], [4.263, 3.494, 7.02], [10.034, 6.24, 5.857], [0.939, 9.221, 10.056], [10.542, 10.207, 12.362], [4.219, 4.968, 6.353], [8.943, 6.009, 10.605], [3.533, 1.797, 9.261], [5.301, 6.39, 10.278], [2.602, 6.275, 10.621], [7.697, 0.242, 5.878], [2.877, 2.503, 12.125], [8.454, 5.959, 6.233], [6.96, 1.78, 11.115], [2.037, 5.549, 11.962], [5.994, 6.797, 11.699], [3.634, 6.554, 8.215], [2.22, 6.694, 6.051], [0.346, 7.702, 12.134], [1.938, 1.7, 6.966], [7.77, 4.581, 5.643], [6.352, 8.117, 6.137], [4.83, 7.526, 5.993], [7.516, 4.073, 9.596], [5.987, 0.555, 10.645], [8.628, 0.8, 14.094], [3.028, 2.708, 6.264], [8.918, 8.789, 9.044], [8.66, 5.225, 9.224], [8.655, 2.882, 7.16], [9.126, 2.021, 9.606], [6.095, 5.46, 12.566], [1.852, 2.006, 13.274], [2.62, 1.951, 10.606], [8.071, 2.832, 10.564], [7.491, 9.409, 8.521], [9.236, 10.458, 5.434], [0.541, 7.594, 7.951], [0.984, 9.083, 11.674], [6.641, 9.567, 5.405], [3.904, 3.24, 8.612], [10.012, 4.357, 8.982], [6.819, 9.928, 9.873], [6.643, 8.289, 7.72], [3.837, 6.897, 9.755], [9.413, 5.141, 11.936], [7.136, 7.861, 11.806], [7.672, 0.173, 7.512], [2.55, 9.379, 12.126], [0.144, 10.117, 7.719], [0.609, 8.67, 5.55], [5.844, 3.1, 6.849], [0.024, 8.908, 8.799], [0.727, 7.261, 6.351], [7.322, 1.73, 5.325], [3.796, 7.122, 13.87], [2.964, 4.182, 12.112], [4.434, 2.295, 12.537], [1.306, 0.767, 5.794], [0.179, 10.134, 6.088], [4.022, 9.073, 11.578], [0.671, 2.4, 7.767], [8.822, 3.604, 11.793], [3.73, 6.478, 6.617], [7.495, 7.1, 5.591], [4.93, 1.117, 9.596], [7.357, 3.101, 6.232], [1.042, 4.093, 16.602], [7.497, 1.897, 16.856], [8.308, 7.274, 22.037], [2.033, 3.889, 18.432], [8.789, 3.952, 18.229], [9.456, 2.024, 22.465], [3.657, 3.78, 14.938], [9.782, 3.775, 20.652], [8.132, 6.428, 17.026], [11.117, 9.068, 18.82], [4.206, 5.52, 22.463], [1.808, 3.771, 20.459], [1.769, 9.023, 22.418], [6.375, 0.285, 17.903], [8.269, 2.426, 15.118], [9.457, 9.022, 22.465], [6.894, 3.642, 18.24], [7.057, 3.776, 20.453], [10.609, 0.517, 14.215], [9.852, 5.13, 17.151], [1.559, 7.366, 18.305], [8.308, 3.774, 22.039], [4.212, 9.027, 22.462], [7.016, 9.025, 22.406], [5.648, 9.026, 20.932], [1.118, 2.13, 18.669], [10.9, 9.024, 20.943], [4.211, 2.024, 22.461], [6.29, 4.535, 16.405], [4.527, 3.774, 20.644], [8.912, 4.463, 15.443], [4.607, 7.688, 12.441], [8.018, 8.988, 17.881], [4.532, 7.274, 20.652], [1.688, 0.809, 15.848], [5.647, 2.026, 20.932], [8.311, 0.272, 22.038], [1.767, 2.025, 22.42], [10.899, 2.025, 20.944], [3.061, 3.772, 22.042], [9.065, 8.274, 16.398], [2.954, 5.848, 17.84], [9.78, 7.277, 20.647], [7.011, 5.525, 22.409], [3.061, 7.274, 22.043], [7.058, 7.272, 20.451], [1.81, 7.277, 20.458], [5.897, 5.425, 18.79], [4.531, 0.277, 20.645], [3.606, 8.435, 14.708], [5.888, 2.048, 18.856], [3.066, 0.273, 22.044], [2.785, 8.631, 17.476], [6.708, 7.323, 18.32], [0.534, 4.994, 11.961], [4.314, 0.277, 17.527], [6.247, 9.894, 16.128], [1.764, 5.528, 22.41], [6.814, 3.504, 14.13], [9.454, 5.527, 22.462], [5.645, 5.523, 20.934], [4.372, 5.128, 16.617], [7.015, 2.027, 22.406], [7.899, 7.606, 14.852], [11.07, 5.46, 18.834], [5.014, 3.936, 13.474], [5.64, 8.966, 18.782], [9.784, 0.274, 20.653], [1.81, 0.273, 20.463], [7.059, 0.273, 20.452], [7.436, 5.622, 14.926], [10.895, 5.527, 20.938], [10.071, 9.26, 14.983], [4.511, 8.992, 16.463], [2.124, 0.207, 18.17], [5.322, 7.119, 16.844], [2.477, 6.401, 13.281], [1.887, 2.694, 15.384], [4.724, 5.982, 14.572], [10.642, 7.072, 16.823], [8.907, 8.265, 13.012], [3.635, 3.37, 17.424], [10.358, 2.414, 14.938]]}, "notes_on_the_results": {"known_limit": "Where our DFT code holds a lanthanide's 4f shell in the core, it uses pslibrary's PAW files with an added f projector. That projector was set by agreement with VASP, so a repeat in VASP isn't wholly independent. "}, "run_times": ["melt and quench of 2 cells with the learned potential PET-MAD, 64 runs (155 atoms): 1,913 to 5,503 s each on 4 vCPUs (AMD EPYC, Intel Xeon).", "r²SCAN relaxation in our DFT code, 128 runs (155 atoms): 96 to 713 s each on 16 vCPUs (AMD EPYC, Intel Xeon).", "HSE06 single point in our DFT code, 4 runs (155 atoms): 552 to 812 s each on 16 vCPUs (AMD EPYC)."]}